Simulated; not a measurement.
{"formula": "KIrS2", "space_group": "R-3m", "property": "relaxed structure and formation energy", "method": {"name": "r²SCAN", "program": "dft", "known_error": "On compounds other than oxides and halides in our tests, it missed measured formation enthalpies by 0.06 eV per atom and volumes by 1.6% on average. Its competing phases and elements may have used any of our builds. Put on one zero, their energies agreed within 0.13 meV per atom in nine of ten, but about one magnetic run in fifty ended in another state."}, "notes": ["A learned potential took the relaxation's first steps, and DFT finished it. No distortion of lower symmetry was looked for, except any that an order of spins or orbitals brings, so the crystal may be unstable against one.", "The values with spin–orbit coupling rest on a further run, with no atom moved. All the others leave it out.", "The hull is built from a list of measured and predicted phases of these elements, in the same method. Most of those were relaxed by a learned potential and then loosely by DFT, which in a few left the potential's cell as it was.", "In our tests the cohesive energies of 22 transition metals missed by 0.4 eV per atom on average, and a compound carries its elements' errors in proportion.", "The formation energy is relative to bcc K, fcc Ir and orthorhombic S₈.", "Our list of phases has no other structure of this formula, so none was compared.", "The gap in r²SCAN is typically 20 to 30% too narrow, by our tests."], "structure": {"cell": {"a": 3.707, "c": 20.125}, "sites": [["K", "3a", 0, 0, 0], ["Ir", "3b", 0, 0, 0.5], ["S", "6c", 0, 0, 0.2222]], "relaxed_in": "r²SCAN", "before_relaxation": {"source": "a calculated one, made by putting other elements into a structure from the Materials Project or the Crystallography Open Database and relaxing it with the learned potential PET-OMat", "space_group": "R-3m", "cell": {"a": 3.745, "c": 20.114}, "sites": [["K", "3a", 0, 0, 0], ["Ir", "3b", 0, 0, 0.5], ["S", "6c", 0, 0, 0.2214]]}}, "values": {"formation_energy_eV_per_atom": -0.877, "energy_above_hull_meV_per_atom": 0, "cohesive_energy_eV_per_atom": 4.35, "band_gap_eV": 1.51, "gap_is_direct": false, "least_direct_gap_eV": 1.66, "density_g_per_cm3": 6.14, "volume_Å3_per_atom": 19.96, "magnetic_order": "none", "formation_energy_with_spin_orbit_eV_per_atom": -0.878, "band_gap_with_spin_orbit_eV": 1.53, "least_direct_gap_with_spin_orbit_eV": 1.65, "dimensions_of_bonding": 3, "is_polar": false, "nearest_neighbours_Å": {"Ir–S": 2.41, "K–S": 3.1}, "neighbours": {"K": "6 S at 3.10 Å", "Ir": "6 S at 2.41 Å [IrS₆ octahedron, angles 80 to 100°]", "S": "3 Ir at 2.41 Å and 3 K at 3.10 Å"}, "shortest_distances_of_other_pairs_Å": {"K–K": 3.71, "Ir–Ir": 3.71, "K–Ir": 3.98}, "lowest_mixture_of_other_formulas": [{"formula": "K2Ir3S6", "space_group": "C2/m", "share_of_atoms": 0.825, "formation_energy_eV_per_atom": -0.775, "structure_is_from": "Alexandria"}, {"formula": "K2S", "space_group": "Fm-3m", "share_of_atoms": 0.15, "formation_energy_eV_per_atom": -1.264, "structure_is_from": "the Materials Project"}, {"formula": "Ir", "share_of_atoms": 0.025}], "energy_above_that_mixture_meV_per_atom": -48}, "notes_on_the_results": {"notes": ["Through its 6 S, Ir shares edges with 6 Ir. That count leaves out K.", "The relaxed crystal is itself among the listed phases, one from OQMD.", "No moments survive from a start with parallel spins.", "The band gap is indirect, from a point near k = (0.18, 0, 1.33) to a point near k = (0.25, 0, 0.78). At their nearest, the two edges' k-points lie 0.23 Å⁻¹ apart. The least direct gap lies at a point near k = (0.23, 0, 0.83). Here k is in the reciprocal axes of the conventional cell."]}, "run_times": {"relaxation_and_ground_state": ["The learned potential PET-MAD, first guess at the structure, which DFT may not use (4 atoms): 10 s on 4 vCPUs (AMD EPYC).", "r²SCAN single point, 3 runs (4 atoms): from 3 s (81 k-points) to 12 s (500 k-points) on 4 vCPUs (Intel Xeon), summing to 20 s.", "r²SCAN relaxation (4 atoms, 108 k-points, 5 steps): 6 s on 4 vCPUs (Intel Xeon).", "r²SCAN single point with band energies, 3 runs (4 atoms, 108 k-points): from 3 s (bands at 12 k-points) to 5 s (bands at 36 k-points) on 4 vCPUs (Intel Xeon), summing to 13 s.", "r²SCAN+SOC single point with band energies (4 atoms, 81 k-points, bands at 13 k-points): 5 s on 4 vCPUs (Intel Xeon).", "Together these used 3.6 vCPU-minutes."]}}